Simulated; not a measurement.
{"material": "amorphous Ti₀.₈Hf₀.₂O₂ on InP", "family": "amorphous insulators on silicon, germanium and other cubic channels", "design": {"channel": "InP", "host": "Ti", "guest": "Hf", "share": 0.2, "nitrogen": 0}, "what": "one cell of amorphous Ti₀.₈Hf₀.₂O₂", "formula": "Hf7Ti28O70", "method": "Quenched from the melt with the learned potential PET-MAD, which also gave the vibrations, and relaxed with its cell in r²SCAN (our DFT code). The gap with vibrations is from one snapshot, so its difference from the gap at rest is noisy. A gap is at Γ. It passes over one filled level for every 20 anions, and up to as many empty ones that are spread over fewer than ten atoms. Our DFT code is version 0.2.0, and VASP is version 6.6.1, in our patched build r10. PET-MAD gives forces in two ways, as the gradient of its energy and by a quicker direct prediction, which needn't agree with it. This cell was quenched with the gradient, and the glasses in the method's own check against measurements with the direct forces. The optical permittivity is from r²SCAN in VASP.", "check_against_measurements": {"summary": "This method failed its check, against internal photoemission from one group on 12 channels and photoemission from seven groups on silicon. Between channels, a change in the insulator's conduction edge over the channel's valence edge was 0.68 eV off (root mean square), where 0.5 was allowed and predicting no change gives 0.70. A change of insulator was 0.69 eV off for electrons, against 0.64, and 0.87 for holes, against 0.92. Without silica, both were about twice as far off as predicting no change. Against internal photoemission, the conduction edges of insulators other than silica lay 0.5 eV too low on silicon, on average, and 0.5 eV too high on germanium. Barriers for holes were 0.7 eV too high on average, and Al₂O₃'s and HfO₂'s on silicon 0.9 to 2.3 eV too high. Nine of the alloy channels weren't compared, SiGe among them. The channel's gap, which the barrier for electrons subtracts, is unchecked, as are the density, the permittivity and the bonds.", "properties": {}}, "caveats": ["By our own rule, a cell is partly crystallised if its cations' strongest Bragg peak is over half a perfect crystal's. Glassy ones have 0.15 to 0.4 of it, and some lie between.", "The hybrid's gaps of these glasses can miss those of real films by about 2 eV either way. Silica's is 9.9 eV against a measured 8.9 (Afanas'ev and Stesmans, 2000)."], "quench_ps": 13.8, "partly_crystallised": false, "density_g_cm3": 4.189, "optical_permittivity_zz": 4.34, "gap_ev": {"r2scan": 3.364, "hse06": 4.579, "dielectric_dependent_pbe0": 5.157, "dielectric_dependent_pbe0_with_vibrations": 4.671}, "cations": {"Hf": {"anions_around": 6.286, "median_bond_angstrom": 2.105}, "Ti": {"anions_around": 5.0, "median_bond_angstrom": 1.904}}, "largest_force_left_ev_angstrom": 0.025, "structure_from_learned_potential": {"lattice_angstrom": [[11.439, 0.0, 0.0], [0.0, 11.439, 0.0], [0.0, 0.0, 11.439]], "sites_fractional": [["O", 0.2692, 0.8593, 0.1967], ["O", 0.2926, 0.4438, 0.561], ["O", 0.3419, 0.5489, 0.8753], ["O", 0.5169, 0.9608, 0.9923], ["O", 0.9896, 0.244, 0.2403], ["O", 0.4713, 0.0432, 0.7945], ["Ti", 0.1763, 0.9971, 0.8003], ["Ti", 0.129, 0.5636, 0.2294], ["Ti", 0.6256, 0.0809, 0.7574], ["Ti", 0.3433, 0.1281, 0.3423], ["Ti", 0.7884, 0.3192, 0.5233], ["Hf", 0.1703, 0.5413, 0.9289], ["Ti", 0.6668, 0.8588, 0.2743], ["O", 0.2201, 0.6114, 0.0897], ["O", 0.999, 0.65, 0.2376], ["O", 0.2286, 0.6738, 0.3065], ["Ti", 0.2142, 0.0032, 0.1082], ["O", 0.4973, 0.8559, 0.5639], ["O", 0.7255, 0.3644, 0.9629], ["Ti", 0.9125, 0.845, 0.5046], ["O", 0.6095, 0.4853, 0.2361], ["O", 0.7405, 0.129, 0.8556], ["Ti", 0.6723, 0.4699, 0.0885], ["Hf", 0.1052, 0.3223, 0.3612], ["O", 0.338, 0.6441, 0.6495], ["O", 0.8702, 0.0636, 0.0436], ["O", 0.5013, 0.1754, 0.2798], ["O", 0.5104, 0.5011, 0.7282], ["O", 0.074, 0.2066, 0.4908], ["O", 0.9354, 0.2855, 0.9872], ["Ti", 0.6397, 0.9154, 0.5573], ["Ti", 0.7805, 0.7993, 0.7543], ["O", 0.6771, 0.7834, 0.1185], ["Ti", 0.028, 0.6371, 0.714], ["O", 0.7571, 0.8042, 0.562], ["O", 0.84, 0.8424, 0.3275], ["O", 0.6117, 0.7385, 0.3558], ["O", 0.5612, 0.2437, 0.7619], ["Ti", 0.329, 0.7253, 0.1293], ["O", 0.4236, 0.1164, 0.4768], ["O", 0.4767, 0.784, 0.7829], ["O", 0.0535, 0.9681, 0.8966], ["O", 0.9194, 0.9867, 0.5392], ["Ti", 0.7653, 0.7383, 0.0046], ["O", 0.2891, 0.8907, 0.7506], ["O", 0.1052, 0.0198, 0.6657], ["O", 0.1344, 0.3972, 0.189], ["Hf", 0.4962, 0.626, 0.8675], ["O", 0.853, 0.2042, 0.5958], ["O", 0.7477, 0.4093, 0.6593], ["Hf", 0.5881, 0.1495, 0.431], ["O", 0.0475, 0.238, 0.7319], ["O", 0.9013, 0.3802, 0.4155], ["Ti", 0.8478, 0.3063, 0.2805], ["O", 0.5641, 0.5468, 0.0029], ["O", 0.2607, 0.2583, 0.3443], ["O", 0.342, 0.3237, 0.7606], ["O", 0.274, 0.956, 0.9693], ["O", 0.2485, 0.1426, 0.8252], ["O", 0.1349, 0.145, 0.0815], ["Ti", 0.1752, 0.2974, 0.7982], ["O", 0.3401, 0.076, 0.172], ["O", 0.0564, 0.9246, 0.1483], ["O", 0.1051, 0.6243, 0.5811], ["O", 0.1154, 0.6788, 0.8396], ["O", 0.6069, 0.3093, 0.527], ["Ti", 0.7822, 0.1976, 0.9906], ["Ti", 0.9681, 0.8066, 0.238], ["Ti", 0.5982, 0.3747, 0.6745], ["Ti", 0.2122, 0.8515, 0.3639], ["O", 0.6738, 0.1758, 0.1008], ["O", 0.8412, 0.8531, 0.8924], ["Hf", 0.5172, 0.094, 0.117], ["Ti", 0.9497, 0.9387, 0.0094], ["O", 0.2345, 0.0042, 0.3682], ["Ti", 0.5315, 0.6031, 0.316], ["O", 0.7426, 0.2298, 0.3752], ["Ti", 0.0061, 0.1373, 0.6071], ["O", 0.1676, 0.4616, 0.7591], ["O", 0.6934, 0.6977, 0.843], ["O", 0.0232, 0.508, 0.0224], ["Hf", 0.2548, 0.6, 0.4794], ["O", 0.0514, 0.8317, 0.3913], ["O", 0.4253, 0.5715, 0.4208], ["Ti", 0.4126, 0.1929, 0.8374], ["O", 0.1668, 0.3454, 0.9509], ["O", 0.7892, 0.5791, 0.0302], ["O", 0.1371, 0.4934, 0.383], ["O", 0.2797, 0.7923, 0.4961], ["O", 0.9288, 0.5291, 0.7885], ["O", 0.4472, 0.2018, 0.9837], ["Ti", 0.3291, 0.4808, 0.7043], ["O", 0.5622, 0.953, 0.2143], ["O", 0.4476, 0.661, 0.1976], ["O", 0.8975, 0.7945, 0.088], ["Ti", 0.3721, 0.7998, 0.6455], ["Ti", 0.0729, 0.2867, 0.0803], ["Hf", 0.8848, 0.4565, 0.9382], ["O", 0.4014, 0.75, 0.9854], ["O", 0.9319, 0.7669, 0.6712], ["O", 0.6324, 0.082, 0.5982], ["O", 0.812, 0.4005, 0.1674], ["O", 0.6592, 0.9794, 0.4095], ["O", 0.6793, 0.9222, 0.7319], ["Ti", 0.4169, 0.8954, 0.8986]]}, "structure_after_r2scan": {"lattice_angstrom": [[11.756, -0.313, 0.144], [-0.313, 11.364, -0.173], [0.144, -0.173, 11.02]], "sites_fractional": [["O", 0.2592, 0.8657, 0.1968], ["O", 0.2552, 0.4301, 0.5324], ["O", 0.3248, 0.5436, 0.862], ["O", 0.5274, 0.9603, 0.9714], ["O", 0.0042, 0.2904, 0.2682], ["O", 0.4654, 0.0429, 0.7793], ["Ti", 0.177, 0.9885, 0.7799], ["Ti", 0.1262, 0.5568, 0.2141], ["Ti", 0.6255, 0.0804, 0.7588], ["Ti", 0.3627, 0.1283, 0.355], ["Ti", 0.7926, 0.3358, 0.5474], ["Hf", 0.1526, 0.537, 0.9152], ["Ti", 0.6329, 0.8652, 0.2613], ["O", 0.2165, 0.6199, 0.0725], ["O", 0.0052, 0.6527, 0.236], ["O", 0.231, 0.6749, 0.2951], ["Ti", 0.2135, 0.006, 0.1066], ["O", 0.5007, 0.8603, 0.5525], ["O", 0.7311, 0.3506, 0.9815], ["Ti", 0.9097, 0.8446, 0.4993], ["O", 0.5952, 0.4789, 0.2308], ["O", 0.7446, 0.1293, 0.8507], ["Ti", 0.6605, 0.4669, 0.0801], ["Hf", 0.1541, 0.3356, 0.3843], ["O", 0.3319, 0.632, 0.6369], ["O", 0.8738, 0.0545, 0.0435], ["O", 0.5157, 0.1682, 0.2776], ["O", 0.4985, 0.5031, 0.7165], ["O", 0.0821, 0.2124, 0.4923], ["O", 0.935, 0.2801, 0.0188], ["Ti", 0.6437, 0.9169, 0.5481], ["Ti", 0.7699, 0.8012, 0.7435], ["O", 0.6745, 0.8027, 0.105], ["Ti", 0.0194, 0.6423, 0.7206], ["O", 0.7504, 0.8036, 0.5598], ["O", 0.8485, 0.8305, 0.3387], ["O", 0.5998, 0.7381, 0.349], ["O", 0.5626, 0.2448, 0.7688], ["Ti", 0.3231, 0.7278, 0.1335], ["O", 0.4471, 0.1281, 0.4894], ["O", 0.4724, 0.7754, 0.7723], ["O", 0.0636, 0.9596, 0.8921], ["O", 0.9091, 0.9906, 0.542], ["Ti", 0.7637, 0.7406, 0.9957], ["O", 0.294, 0.8856, 0.7393], ["O", 0.1057, 0.0102, 0.6469], ["O", 0.1819, 0.393, 0.1962], ["Hf", 0.479, 0.6203, 0.866], ["O", 0.8693, 0.2219, 0.6028], ["O", 0.7439, 0.4214, 0.6909], ["Hf", 0.6067, 0.1586, 0.4267], ["O", 0.0467, 0.2125, 0.7478], ["O", 0.8782, 0.4331, 0.4498], ["Ti", 0.8653, 0.3522, 0.3033], ["O", 0.5578, 0.5273, 0.9841], ["O", 0.2969, 0.2624, 0.3538], ["O", 0.3421, 0.3173, 0.7433], ["O", 0.2828, 0.9569, 0.9674], ["O", 0.2505, 0.1349, 0.8176], ["O", 0.1354, 0.1477, 0.0962], ["Ti", 0.1756, 0.283, 0.7979], ["O", 0.3369, 0.0808, 0.1769], ["O", 0.0565, 0.9247, 0.1456], ["O", 0.0996, 0.6235, 0.5884], ["O", 0.1224, 0.6877, 0.8315], ["O", 0.6192, 0.3185, 0.5349], ["Ti", 0.7866, 0.1822, 0.0002], ["Ti", 0.9691, 0.8023, 0.2366], ["Ti", 0.5965, 0.3819, 0.6878], ["Ti", 0.2102, 0.8583, 0.3668], ["O", 0.6701, 0.1455, 0.0992], ["O", 0.8412, 0.8541, 0.8845], ["Hf", 0.5058, 0.0843, 0.1079], ["Ti", 0.9541, 0.9337, 0.0058], ["O", 0.248, 0.0081, 0.3901], ["Ti", 0.5168, 0.599, 0.3077], ["O", 0.7625, 0.2485, 0.3792], ["Ti", 0.0026, 0.1341, 0.6026], ["O", 0.1675, 0.4421, 0.7462], ["O", 0.6866, 0.6984, 0.8359], ["O", 0.0392, 0.493, 0.0676], ["Hf", 0.2415, 0.6038, 0.4704], ["O", 0.0538, 0.8371, 0.3967], ["O", 0.407, 0.568, 0.4124], ["Ti", 0.4115, 0.1887, 0.8279], ["O", 0.1604, 0.3444, 0.9504], ["O", 0.7776, 0.581, 0.0256], ["O", 0.115, 0.506, 0.3774], ["O", 0.2787, 0.7902, 0.4945], ["O", 0.9708, 0.5174, 0.8389], ["O", 0.4427, 0.1949, 0.9817], ["Ti", 0.3179, 0.4682, 0.6847], ["O", 0.5125, 0.9303, 0.2128], ["O", 0.4402, 0.6536, 0.1852], ["O", 0.8972, 0.7885, 0.0821], ["Ti", 0.3762, 0.7924, 0.6345], ["Ti", 0.0835, 0.2907, 0.1013], ["Hf", 0.8912, 0.4481, 0.9883], ["O", 0.3982, 0.7513, 0.9824], ["O", 0.9197, 0.7571, 0.667], ["O", 0.65, 0.0856, 0.5942], ["O", 0.8189, 0.43, 0.1785], ["O", 0.6616, 0.985, 0.3902], ["O", 0.6687, 0.9218, 0.7299], ["Ti", 0.4148, 0.8924, 0.8884]]}, "run_times": ["r²SCAN and HSE06 on the channel's crystal in our DFT code (8 atoms): 28 s on 16 vCPUs (AMD EPYC).", "melt and quench of the insulator on the channel with PET-MAD, 10 runs (250 atoms): 639 to 1,597 s each on 16 vCPUs (AMD EPYC, Intel Xeon).", "r²SCAN relaxation of the stack in our DFT code, 10 runs (250 atoms): 276 to 652 s each on 16 vCPUs (AMD EPYC, Intel Xeon).", "melt, quench and vibrations of the glass with PET-MAD, on its energy's gradient, 6 runs (105 atoms): 3,963 to 4,126 s each on 4 vCPUs (AMD EPYC).", "r²SCAN relaxation of the glass in our DFT code, 6 runs (105 atoms): 159 to 551 s each on 16 vCPUs (AMD EPYC, Intel Xeon).", "levels of the glass in our DFT code, once with HSE06 and twice with dielectric-dependent PBE0, 6 runs (105 atoms): 315 to 553 s each on 16 vCPUs (AMD EPYC, Intel Xeon)."]}